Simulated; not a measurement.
{"formula": "Na2NpS3", "space_group": "C2/m", "property": "band gap", "method": {"name": "HSE06, without phonons or spin–orbit coupling", "program": "dft", "known_error": "We have no test on such magnets, and in our tests on four magnetic dioxides of actinides HSE06 missed the measured gap by 0.3 eV on average."}, "notes": ["Whether the gap is direct is judged in the zone of the magnetic cell, which is twice as large as the crystal's primitive cell and folds its bands.", "Spin–orbit coupling, which is left out, splits a partly filled f shell, and may change this gap markedly.", "The remaining notes are on the crystal's structure and ground state.", "A partly filled 5f shell has several states in r²SCAN, and a calculation can end in one that is up to 0.1 eV per atom above the lowest, with another gap and another ranking of the magnetic orders.", "The ground state's moments on neptunium are the spins alone, without the orbital moments that spin–orbit coupling brings. The real moments on neptunium, and their order, may be quite different, or they may vanish.", "r²SCAN puts the filled 5f levels of neptunium too high and the empty ones too low, so the real gap may be much wider than r²SCAN's.", "r²SCAN can choose the wrong magnetic order, or give one to a crystal that really has none."], "caution": "Some of these results are doubtful; see the notes after them.", "structure": {"cell": {"a": 6.984, "b": 12.092, "c": 6.975, "beta": 109.63}, "sites": [["Na", "2a", 0, 0, 0], ["Na", "2d", 0, 0.5, 0.5], ["Na", "4g", 0, 0.3402, 0], ["Np", "4h", 0, 0.1673, 0.5], ["S", "4i", 0.2218, 0, 0.7306], ["S", "8j", 0.2448, 0.1781, 0.2711]], "relaxed_in": "r²SCAN", "starting_structure": "a calculated one from the Alexandria database"}, "values": {"band_gap_eV": 2.59, "gap_type": "indirect, but nearly direct", "least_direct_gap_eV": 2.6, "band_gap_with_spin_orbit_eV": null}, "ground_state": {"method": "r²SCAN", "program": "dft", "energy_above_hull_meV_per_atom": 0, "band_gap_eV": 1.16, "band_gap_with_spin_orbit_eV": 0.99, "magnetic_order": "antiferromagnetic"}, "notes_on_the_results": {"notes": ["HSE06's state is the lower of two that were found with the d or f orbitals filled differently, by 17 meV per atom.", "HSE06 with spin–orbit coupling isn't set up here for magnets. The change that the coupling makes in r²SCAN would leave a gap of 2.42 eV, but what it does to this partly filled shell there needn't hold in HSE06."]}, "run_times": {"this_property": ["HSE06 single point with band energies, 2 runs (24 atoms, 12 k-points, bands at 4 k-points, spin-polarised): 7.0 to 9.5 min each on 16 vCPUs (AMD EPYC).", "PBEsol+U single point, 2 runs (24 atoms, 9 k-points, spin-polarised): 20 to 42 s each on 4 vCPUs (Intel Xeon).", "PBEsol+U search for the lowest filling of the orbitals (24 atoms, 9 k-points, spin-polarised, light settings): 6.1 min on 4 vCPUs (Intel Xeon).", "Together these used 4.9 vCPU-hours."]}}